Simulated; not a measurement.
{"formula": "Y2Sc4S9", "space_group": "P-3c1", "property": "dielectric response", "method": {"name": "r²SCAN perturbation theory, at 0 K", "program": "dft", "known_error": "In our tests against measurements, in r²SCAN, electronic permittivities over 5, in transition metals' compounds, were typically 16% too high (12 crystals), and static ones under 20 in those compounds were 13% off (10, mostly measured at room temperature)."}, "notes": ["The indices and the reflectance, at normal incidence, hold well below the gap and above the vibrations, and the polarisability is by Clausius and Mossotti's relation. A single permittivity is a mean over directions, and the single index and the reflectance follow from the mean electronic permittivity. The principal indices are listed lowest first, and the birefringence is their spread.", "Tensors have x along a and y in the plane of a and b, and a Born tensor is that of the atom at its site's listed position, with a row for each direction of the field. An element's sites are numbered in the structure's order.", "The listed frequencies are harmonic, at Γ and transverse, with each degenerate set given once. Stability away from Γ wasn't calculated.", "The remaining notes are on the crystal's structure and ground state.", "The gap in r²SCAN is typically 20 to 30% too narrow, by our tests."], "caution": "Some of these results are doubtful; see the notes after them.", "structure": {"cell": {"a": 6.603, "c": 17.906}, "sites": [["Y", "4c", 0, 0, 0.1485], ["Sc", "4d", "1/3", "2/3", 0.0118], ["Sc", "4d", "1/3", "2/3", 0.3191], ["S", "6f", 0.318, 0, 0.25], ["S", "12g", 0.0241, 0.3773, 0.9172]], "relaxed_in": "r²SCAN", "starting_structure": "a calculated one from the Alexandria database"}, "values": {"static_permittivity": 19.0, "electronic_permittivity": 6.73, "ionic_permittivity": 12.2, "refractive_index": 2.59, "principal_refractive_indices": [2.59, 2.59, 2.601], "birefringence": 0.012, "reflectance_below_the_gap": 0.197, "electronic_polarisability_Å3_per_formula_unit": 53.0, "static_permittivity_tensor": [[18.8, 0, 0], [0, 18.8, 0], [0, 0, 19.3]], "electronic_permittivity_tensor": [[6.71, 0, 0], [0, 6.71, 0], [0, 0, 6.77]], "born_charges_e": [{"site": "Y", "mean": 4.1, "tensor": [[4.26, 0.23, 0], [-0.23, 4.26, 0], [0, 0, 3.8]]}, {"site": "Sc1", "mean": 4.02, "tensor": [[4.07, -0.28, 0], [0.28, 4.07, 0], [0, 0, 3.92]]}, {"site": "Sc2", "mean": 4.2, "tensor": [[4.13, -0.18, 0], [0.18, 4.13, 0], [0, 0, 4.34]]}, {"site": "S1", "mean": -2.77, "tensor": [[-2.91, 0, 0], [0, -2.7, 1.05], [0, 1.31, -2.71]]}, {"site": "S2", "mean": -2.72, "tensor": [[-2.73, -0.33, 0.8], [-0.36, -2.77, -0.31], [0.99, -0.43, -2.67]]}], "infrared_active_frequencies_cm-1": [65, 97, 123, 138, 164, 166, 173, 178, 190, 191, 213, 238, 243, 258, 258, 265, 279, 288, 292, 318, 372], "permittivity_that_each_adds": [0.0, 0.08, 0.05, 0.95, 0.52, 0.78, 1.78, 0.08, 0.06, 0.77, 0.03, 0.17, 0.97, 3.45, 2.08, 0.06, 0.39, 0.01, 0.01, 0.0, 0.01], "other_optical_frequencies_cm-1": [61, 91, 98, 100, 112, 118, 131, 138, 143, 150, 156, 161, 174, 190, 198, 198, 203, 205, 228, 231, 235, 241, 243, 261, 273, 277, 283, 287, 298, 305, 312, 312, 320, 341, 358, 376, 391], "highest_polar_longitudinal_frequency_cm-1": 392}, "ground_state": {"method": "r²SCAN", "program": "dft", "energy_above_hull_meV_per_atom": 52, "magnetic_order": "none"}, "notes_on_the_results": {"notes": ["The k-mesh may be coarse for the vibrations. It wasn't refined further, since a small error in their forces would change the static permittivity by under 4%.", "Of the 12.2 that the ions add to the mean permittivity, 3.45 comes from the vibration at 258 cm⁻¹ (kinetic energy 64% S and 35% Sc), 2.08 from that at 258 cm⁻¹ (74% S and 24% Sc) and 1.78 from that at 173 cm⁻¹ (70% S and 26% Sc). The lowest vibration that adds 0.1 or more is at 138 cm⁻¹ (41% Y, 37% S and 22% Sc), and adds 0.95. The polar vibrations' mean frequency, weighted by what each adds and taken over inverse squares, is 203 cm⁻¹.", "The lowest optical vibration's kinetic energy is 41% S, 36% Y and 24% Sc, and the highest one's 57% S and 41% Sc.", "The structure's symmetry forbids piezoelectricity."]}, "run_times": {"this_property": ["r²SCAN DFPT Γ-point phonons, permittivity and Born charges with their ground state (30 atoms, 36 k-points, further k-points of its own for the field's response): 3.5 min on 16 vCPUs (Intel Xeon)."]}}